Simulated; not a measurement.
{"formula": "Zn2BeO3", "space_group": "Imm2", "property": "piezoelectric response", "method": {"name": "r²SCAN, from the Berry phases and stresses of strained cells, the Born charges and the vibrations at Γ, at 0 K", "program": "dft", "known_error": "In our tests of r²SCAN on three crystals like wurtzite, d₃₃ was 2 to 20% from the measured one, and a soft crystal's coefficients, or those whose electrons' and atoms' parts largely cancel, can be much further off."}, "notes": ["The coefficients are the independent ones of one domain, in Voigt's notation, with x along a and y in the plane of a and b. e is for a held strain, and d for a free crystal. Both change sign in the inverted crystal.", "The remaining notes are on the crystal's structure and ground state.", "The gap of an oxide of Zn, Cd, In or tetravalent Sn in r²SCAN is often half the real one."], "values": {"largest_longitudinal_e_C_per_m2": 0.82, "largest_longitudinal_d_pC_per_N": 4.0, "largest_shear_d_pC_per_N": 7.9, "size_of_hydrostatic_d_pC_per_N": 0.3, "largest_longitudinal_g_mV_m_per_N": 52.1, "largest_thickness_coupling_k2_percent": 2.8, "largest_shear_thickness_coupling_k2_percent": 7.8, "largest_clamped_film_e31f_C_per_m2": 0.82, "largest_harvesting_figure_GPa": 9.0, "e_C_per_m2": {"e15": -0.55, "e24": 0.78, "e31": -0.45, "e32": 0.62, "e33": -0.11}, "d_pC_per_N": {"d15": -6.2, "d24": 7.9, "d31": -2.0, "d32": 3.3, "d33": -1.6}, "elastic_constants_GPa": {"C11": 246, "C12": 76.0, "C13": 131, "C22": 311, "C23": 159, "C33": 236, "C44": 98.1, "C55": 88.4, "C66": 33.6}}, "structure": {"cell": {"a": 2.985, "b": 9.104, "c": 4.371}, "sites": [["Zn", "4d", 0, 0.3382, 0], ["Be", "2a", 0, 0, 0.0028], ["O", "2b", 0, 0.5, 0.298], ["O", "4d", 0, 0.1483, 0.2114]], "relaxed_in": "r²SCAN", "starting_structure": "a calculated one from the Alexandria database"}, "ground_state": {"method": "r²SCAN", "program": "dft", "energy_above_hull_meV_per_atom": 64, "magnetic_order": "none"}, "notes_on_the_results": {"notes": ["The longitudinal e is largest in size along (x, y, z) = (0.00, 0.83, 0.56), at +0.82 C/m². Of that, −0.74 comes from the electrons with the atoms held, and +1.56 from the atoms' shifts.", "A plate's most nearly longitudinal thickness vibration has a coupling k² of up to 2.8%, with the plate's normal along (x, y, z) = (0.00, 0.82, 0.57). Along it, the static permittivity with the cell held is 8.2, and the stiffness against stretching is 322 GPa. A shear thickness vibration's k² is up to 7.8%, with the normal along b. Its motion is along (x, y, z) = (0.00, 0.00, 1.00), with an e of 0.78 C/m² in size and a stiffness at zero field of 98.1 GPa. The static permittivity along that normal is 8.2.", "In a film that its substrate holds in the plane, the transverse coefficient e₃₁,f, which is the charge on its faces for a stretch in the plane, is up to 0.82 C/m² in size, with the film's normal along (x, y, z) = (0.00, 0.81, 0.59). With that normal, e₃₁,f is −0.82 C/m² for a stretch along (x, y, z) = (0.00, −0.59, 0.81), against −0.51 for one across that. Of the −0.82, +0.67 comes from the electrons with the atoms held, and −1.49 from the atoms' shifts, to which the vibration at 353 cm⁻¹ (58% O and 32% Zn, by kinetic energy) gives −0.93. The harvesting figure e₃₁,f²/ε is up to 9.0 GPa, with the normal along (x, y, z) = (0.00, 0.81, 0.59), where the film's relative permittivity is 8.4.", "In size, the largest longitudinal d is 4.0 pC/N, along (x, y, z) = (0.00, 0.84, 0.54). The largest voltage coefficient g of a plate with electrodes on its faces, which is d over the free crystal's permittivity, both along its normal, is 52.1 mV m/N, along (x, y, z) = (0.00, 0.84, 0.55). The largest shear coefficient of any cut is 7.9 pC/N in size, with the field along b, and the shear in a plane that contains the field. The hydrostatic coefficient, which is the polarisation that an equal pressure on all sides gives, is 0.3 pC/N in size. For a field along the polar axis, in whichever sense gives the larger result, the least of the three principal strain coefficients is −2.0 pC/N."]}, "run_times": {"this_property": ["r²SCAN DFPT Γ-point phonons, permittivity and Born charges with their ground state (6 atoms, 243 k-points, further k-points of its own for the field's response): 36 s on 4 vCPUs (Intel Xeon 6975P-C).", "r²SCAN single point with Berry-phase polarisation, 7 runs (6 atoms, 9×9×9 k-mesh): 19 to 33 s each on 4 vCPUs (AMD EPYC), summing to 3.1 min.", "Together these used 15 vCPU-minutes."]}}